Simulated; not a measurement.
{"formula": "Sr3Rh8B6", "space_group": "Fmmm", "property": "phonon-limited electrical resistivity", "method": {"name": "Harmonic phonons and their coupling to the electrons by linear response in r²SCAN, without spin–orbit coupling, and then the Boltzmann equation, whose result our own script scales to the converged plasma energy", "program": "dft", "known_error": "In our tests it gave 0.35 to 1.6 times the measured resistivities of 37 compounds, and typically 0.85 times."}, "notes": ["The mesh of phonons stands for a supercell 12 Å wide. The electrons' smearing of 0.4 eV, with which the phonons were calculated, can hide a weak charge-density wave. For the sums over the Fermi surface, the phonons and their coupling were interpolated onto a much denser mesh.", "The resistivity that is given without an axis is the inverse of the conductivity's mean over directions, the mean free path is a mean too, and the plasma energy a root mean square.", "In our tests on 20 superconductors, λ in r²SCAN was typically 1.5 times the value inferred from experiment."], "caution": "Some of these results are doubtful; see the notes after them.", "structure": {"cell": {"a": 5.578, "b": 9.961, "c": 17.099}, "sites": [["Sr", "4a", 0, 0, 0], ["Sr", "8i", 0, 0, 0.1833], ["Rh", "8f", 0.25, 0.25, 0.25], ["Rh", "8i", 0, 0, 0.4132], ["Rh", "16j", 0.25, 0.25, 0.0842], ["B", "8h", 0, 0.3358, 0], ["B", "16m", 0, 0.1655, 0.331]], "relaxed_in": "r²SCAN", "starting_structure": "a measured one from the Crystallography Open Database"}, "values": {"resistivity_300K_microohm_cm": 23, "resistivity_by_axis_300K_microohm_cm": {"a": 22, "b": 20, "c": 31}, "resistivity_rise_300K_percent_per_K": 0.42, "resistivity_77K_microohm_cm": 2.7, "resistivity_of_8nm_wire_along_best_of_three_axes_300K_microohm_cm": 43, "current_weighted_mean_free_path_300K_nm": 11, "drude_lifetime_300K_fs": 19, "electronic_thermal_conductivity_by_wiedemann_franz_300K_W_per_m_K": 31, "plasma_energy_eV": 3.3, "plasma_energy_by_axis_eV": {"a": 3.4, "b": 3.3, "c": 3.2}, "root_mean_square_fermi_speed_1e6_m_per_s": 0.47, "states_of_both_spins_at_fermi_level_per_eV_per_atom": 0.27, "electron_phonon_coupling_lambda": 0.28, "transport_electron_phonon_coupling": 0.26, "phonon_energy_below_which_half_of_the_transport_coupling_lies_meV": 22, "phonon_energy_below_which_half_of_the_resistivity_at_77K_lies_meV": 16}, "ground_state": {"method": "r²SCAN", "program": "dft", "energy_above_hull_meV_per_atom": 0, "magnetic_order": "none"}, "notes_on_the_results": {"notes": ["In μΩ cm, the resistivity is 1207 times the transport coupling, λ_tr, over the square of the plasma energy in eV, times 0.86 for how fully 300 K excites the phonons, and times 0.96 for the rest: the current favours the states that scatter least, and the bands change within kT of the Fermi level. The rise with temperature and the value at 77 K are by Ziman's formula, which at 77 K lay 10 to 80% above the full Boltzmann equation in our tests.", "The wire is a square one along b, the best of three directions at right angles, whose walls scatter every electron diffusely. Wires in other directions may differ: in our two tests on cubic metals, they gave up to 7% more in NiAl, and about twice as much in ReO₃.", "The mean free path isn't scaled to the converged plasma energy, and its convergence with the mesh for the Fermi surface wasn't checked. With an eighth of the points on the mesh for the Fermi surface, the resistivity comes out 2% higher, and changes by up to 3% along single directions, and the wire's differs by 1%. The full mesh's density of states is within 3% of the converged one. The phonons' own mesh wasn't refined. The phonons were calculated directly at none of the wavevectors that would double the primitive cell, so an instability there could be missed."]}, "run_times": {"this_property": ["r²SCAN single point (17 atoms, 48 k-points): 18 s on 4 vCPUs (Intel Xeon).", "r²SCAN single point (17 atoms, 375 k-points): 9 s on 16 vCPUs (AMD EPYC).", "r²SCAN relaxation (17 atoms, 192 k-points, 3 steps): 14 s on 16 vCPUs (Intel Xeon).", "r²SCAN DFPT electron–phonon coupling with its ground state, Boltzmann resistivity and Eliashberg equations (17 atoms, 243 k-points, 9-point q-mesh, 4,608-point fine k- and q-mesh): 74 min on 60 vCPUs (AMD EPYC).", "Together these used 74 vCPU-hours."]}}